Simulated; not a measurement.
{"formula": "LuYO2(O2)", "space_group": "Cm", "property": "Seebeck coefficient against doping and temperature", "of": {"carriers": "electrons"}, "method": {"name": "Boltzmann equation at a constant relaxation time, on r²SCAN's bands with spin–orbit coupling", "program": "The DFT code and BoltzTraP2 26.3.1", "known_error": "In our only tests with gaps over 1 eV in r²SCAN, on three oxides and TiCoSb, whose gaps reach 2.2 eV, it fell short of all 14 measured coefficients, typically by a third."}, "notes": ["BoltzTraP2 interpolated the bands from 430 k-points that symmetry leaves distinct, and misses further points near the edges by about 1 meV.", "Each mass is that of one parabolic band with as many electrons and the same conductivity or Seebeck coefficient.", "The values without an axis are for grains of all orientations side by side. In so low a symmetry the axes are the conductivity's principal ones, which are found anew at each doping and temperature.", "While one sign of carrier conducts, the coefficient depends on how the relaxation time changes with energy, and not on its length. The second set of values has scattering in proportion to the density of states, which in doped crystals missed measurements by more, nearly always falling short, and sometimes had the wrong sign.", "Doping only moves the Fermi level in the static crystal's bands, which is crude at 10²¹ per cm³. Phonon drag and polarons are left out, and whether the crystal can be so doped or so heated isn't calculated.", "The remaining notes are on the crystal's structure and ground state.", "The gap in r²SCAN is typically 20 to 30% too narrow, by our tests."], "caution": "Some of these results are doubtful; see the notes after them.", "values": {"net_doping_per_cm3": [1e+18, 1e+19, 1e+20, 1e+21], "seebeck_coefficient_microvolt_per_K": {"300 K": [-761, -562, -364, -170], "600 K": [-816, -618, -419, -219], "900 K": [-842, -644, -445, -245]}, "seebeck_coefficient_with_scattering_by_density_of_states_microvolt_per_K": {"300 K": [-730, -532, -336, -155], "600 K": [-801, -602, -404, -207], "900 K": [-826, -628, -430, -230]}, "seebeck_coefficient_by_axis_microvolt_per_K": {"best conducting": {"300 K": [-763, -565, -368, -175], "600 K": [-822, -623, -424, -224], "900 K": [-846, -648, -449, -249]}, "second": {"300 K": [-771, -573, -375, -180], "600 K": [-825, -627, -428, -227], "900 K": [-849, -650, -452, -251]}, "third": {"300 K": [-742, -543, -344, -143], "600 K": [-787, -588, -390, -190], "900 K": [-816, -618, -420, -221]}}, "conductivity_over_relaxation_time_1e18_per_ohm_m_s": {"300 K": [0.0081, 0.081, 0.82, 8.9], "600 K": [0.0089, 0.089, 0.89, 9.1], "900 K": [0.0085, 0.085, 0.85, 8.5]}, "conductivity_over_relaxation_time_by_axis_1e18_per_ohm_m_s": {"best conducting": {"300 K": [0.013, 0.13, 1.3, 15], "600 K": [0.015, 0.15, 1.5, 15], "900 K": [0.015, 0.15, 1.5, 15]}, "second": {"300 K": [0.0059, 0.059, 0.6, 6.8], "600 K": [0.007, 0.07, 0.71, 7.3], "900 K": [0.007, 0.07, 0.7, 7.0]}, "third": {"300 K": [0.0053, 0.053, 0.53, 5.3], "600 K": [0.0047, 0.047, 0.47, 4.5], "900 K": [0.004, 0.039, 0.39, 3.7]}}, "fermi_level_above_the_conduction_band_bottom_eV": {"300 K": [-0.16, -0.1, -0.04, 0.04], "600 K": [-0.37, -0.25, -0.13, 0.0], "900 K": [-0.6, -0.42, -0.24, -0.04]}, "conductivity_mass_in_electron_masses": {"300 K": [3.5, 3.5, 3.5, 3.2], "600 K": [3.2, 3.2, 3.2, 3.1], "900 K": [3.3, 3.3, 3.3, 3.3]}, "seebeck_mass_in_electron_masses": {"300 K": [7.9, 7.9, 7.9, 7.3], "600 K": [6.1, 6.1, 6.1, 5.7], "900 K": [5.0, 5.0, 4.9, 4.7]}, "highest_power_factor_over_relaxation_time_1e10_W_per_m_K2_s": {"300 K": 26, "600 K": 44, "900 K": 51}, "doping_at_that_power_factor_per_cm3": {"300 K": 1e+21, "600 K": 1e+21, "900 K": 1e+21}, "seebeck_coefficient_at_that_power_factor_microvolt_per_K": {"300 K": -170, "600 K": -219, "900 K": -245}, "gap_of_these_bands_eV": 4.32}, "structure": {"cell": {"a": 6.77, "b": 3.65, "c": 6.103, "beta": 96.04}, "sites": [["Lu", "2a", 0, 0, 0], ["Y", "2a", 0.3635, 0, 0.457], ["O", "2a", 0.0346, 0, 0.3693], ["O", "2a", 0.327, 0, 0.0773], ["O", "2a", 0.5872, 0, 0.7842], ["O", "2a", 0.7745, 0, 0.6817]], "relaxed_in": "r²SCAN", "starting_structure": "a calculated one from the Alexandria database"}, "ground_state": {"method": "r²SCAN", "program": "dft", "energy_above_hull_meV_per_atom": 17, "magnetic_order": "none"}, "notes_on_the_results": {"notes": ["The bands have a gap of 4.32 eV, against a gap of 4.37 eV without spin–orbit coupling.", "Within 0.3 eV of their bottom, the conduction bands have minima at the zone-boundary point k = (1, 0, 0) (one valley), at the zone-boundary point k = (0, 0, 0.5) (one valley, 0.04 eV higher) and at a point near k = (0.99, 0.27, 0) (2 valleys, in one spin–orbit branch, 0.28 eV higher). Here k is in the reciprocal axes of the conventional cell. Valleys with a barrier of under 15 meV between them count as one. Where the coupling parts the spins, a valley that is named for a point may lie beside it.", "The highest power factor is sought among the dopings of 10¹⁷ to 10²¹ per cm³ that give the coefficient the carriers' own sign, and leave the Fermi level within 0.5 eV of the gap. At 300, 600 and 900 K it is still rising at one of those limits."]}, "run_times": {"this_property": ["r²SCAN+SOC single point with band energies, 3 runs (6 atoms, 128 k-points): from 39 s (bands at 32 k-points) to 61 s (bands at 288 k-points) on 4 vCPUs (Intel Xeon), summing to 2.3 min.", "BoltzTraP2, band interpolation and Boltzmann transport (6 atoms, 16 bands, 430 irreducible k-points): 23 s on 4 vCPUs (AMD EPYC).", "BoltzTraP2, band interpolation and search for valleys (6 atoms, 16 bands, 430 irreducible k-points): 8 s on 4 vCPUs (Intel Xeon).", "Together these used 11 vCPU-minutes."]}}